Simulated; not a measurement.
{"formula": "ZrPt4Al3", "space_group": "R-3m", "property": "plasma frequency and Fermi velocity", "method": {"name": "r²SCAN", "program": "The DFT code and BoltzTraP2 26.3.1", "known_error": "In our tests on 28 metals, its plasma frequencies missed the measured ones by 13% in the median and were mostly too high, most of all in the magnets Fe and FeSn, at 1.7 and 2.6 times the measured."}, "notes": ["BoltzTraP2 interpolated the bands from 1513 irreducible k-points. The sums over the Fermi surface are at 300 K, without spin–orbit coupling. The plasma frequency is Drude's, unscreened. All electrons are taken to have one mean free path λ, which isn't calculated. Correlations that make electrons heavier are left out."], "structure": {"cell": {"a": 4.252, "c": 24.195}, "sites": [["Zr", "3a", 0, 0, 0], ["Pt", "6c", 0, 0, 0.1322], ["Pt", "6c", 0, 0, 0.3971], ["Al", "3b", 0, 0, 0.5], ["Al", "6c", 0, 0, 0.247]], "relaxed_in": "r²SCAN", "starting_structure": "a calculated one from the Alexandria database"}, "values": {"plasma_frequency_eV": 4.57, "rms_fermi_velocity_1e5_m_per_s": 6.41, "resistivity_times_mean_free_path_1e-16_ohm_m2": 17.1, "lowest_plasma_frequency_eV": 3.9, "highest_plasma_frequency_eV": 4.88, "resistivity_times_mean_free_path_along_best_axis_1e-16_ohm_m2": 15.6, "resistivity_times_mean_free_path_along_worst_axis_1e-16_ohm_m2": 21.2}, "ground_state": {"method": "r²SCAN", "program": "dft", "energy_above_hull_meV_per_atom": 87, "magnetic_order": "none"}, "notes_on_the_results": {"notes": ["The plasma frequency is 4.88 eV in the ab plane and 3.90 along c, with a root mean square of 4.57. On their own k-mesh, these sums have 0.31 states per eV and atom at the Fermi level.", "The resistivity times λ is 15.6 × 10⁻¹⁶ Ω m² in the ab plane and 21.2 along c, with a harmonic mean of 17.1."]}, "run_times": {"this_property": ["r²SCAN single point with band energies (8 atoms, 432 k-points, bands at 80 k-points): 11 s on 4 vCPUs (AMD EPYC).", "r²SCAN single point with band energies, 6 runs (8 atoms, 432 k-points): from 7 s (bands at 320 k-points) to 18 s (bands at 1,513 k-points) on 16 vCPUs (AMD EPYC), summing to 62 s.", "BoltzTraP2, band interpolation and Boltzmann transport, 4 runs (8 atoms, 6 bands): from 12 s (80 irreducible k-points) to 21 s (1,513 irreducible k-points) on 4 vCPUs (AMD EPYC), summing to 61 s.", "Together these used 21 vCPU-minutes."]}}